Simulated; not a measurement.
{"formula": "CaZrO3", "space_group": "I4/mcm", "property": "band gap", "method": {"name": "HSE06, without phonons or spin–orbit coupling, but for the values that name the coupling", "program": "dft", "known_error": "In our tests on crystals other than halides to which it gave 4 to 6 eV, HSE06 missed 14 measured band gaps by 0.4 eV on average, nearly always too narrow, and 28 edges of absorption by as much, either way."}, "notes": ["Coordinates of k are in the reciprocal axes of the conventional cell."], "values": {"band_gap_eV": 5.36, "gap_type": "direct", "valence_top_at": "Γ", "conduction_bottom_at": "Γ", "least_direct_gap_eV": 5.36, "band_gap_with_spin_orbit_eV": 5.31}, "structure": {"cell": {"a": 5.657, "c": 8.238}, "sites": [["Ca", "4b", 0, 0.5, 0.25], ["Zr", "4c", 0, 0, 0], ["O", "4a", 0, 0, 0.25], ["O", "8h", 0.1736, 0.6736, 0]], "relaxed_in": "r²SCAN", "starting_structure": "a guess, made by putting other elements into a known structure and scaling its cell"}, "ground_state": {"method": "r²SCAN", "program": "dft", "energy_above_hull_meV_per_atom": 73, "band_gap_eV": 4.31, "magnetic_order": "none"}, "notes_on_the_results": {"notes": ["The valence bands are as high at the zone-boundary point k = (0, 0, 1), to within 0.01 eV.", "The gap with spin–orbit coupling is HSE06's, less the 0.05 eV that the coupling takes from the gap in r²SCAN on this structure.", "The remaining notes are on the crystal's structure and ground state.", "The crystal lies 73 meV per atom above another structure of this formula, a measured one (COD 1532747) in space group Pnma."]}, "run_times": {"this_property": ["HSE06 single point with band energies (10 atoms, 75 k-points, bands at 6 k-points): 10 s on 16 vCPUs (AMD EPYC).", "r²SCAN+SOC single point with band energies (10 atoms, 75 k-points, with a search for the band edges over many further k-points): 10 s on 16 vCPUs (AMD EPYC).", "Together these used 5.3 vCPU-minutes.", "Of these, the runs added for a study of the band edges with spin–orbit coupling (methods run: r²SCAN+SOC) used 2.7 vCPU-minutes.", "A calculation may also rest on runs that weren't added for it."]}}